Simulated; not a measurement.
{"formula": "Gd2W2O9", "space_group": "P-1", "property": "Bader charges", "method": {"name": "r²SCAN, with Bader's analysis of the density", "program": "our DFT code", "known_error": "In our tests on over 100 crystals, our DFT code's and VASP's mean charges of an element differed by 0.01 e in the median, and by about 0.3 e at most, in perchlorates, where our DFT code's match a calculation with all the electrons."}, "notes": ["Sites are numbered by element in the order of the structure's list, and are given only where an element's atoms differ by 0.05 e or more.", "A Bader charge is not an oxidation state: in a salt it's usually smaller, and in an alloy it also counts how the atoms share the space.", "Our own script averages the atoms' charges, and gives any maximum of the density on a bond between two like atoms of a non-metal or metalloid to those atoms.", "The values leave out spin–orbit coupling.", "The remaining notes are on the crystal's structure and ground state.", "In a wide-gap oxide of Ti, V, Nb, Ta, Mo or W, the gap in r²SCAN is typically 0 to 15% below the measured edge of absorption, by our tests.", "r²SCAN can choose the wrong magnetic order, or give one to a crystal that really has none."], "caution": "The crystal's structure or ground state is in some doubt; see the notes after the results.", "structure": {"cell": {"a": 6.753, "b": 7.064, "c": 7.338, "alpha": 71, "beta": 84.47, "gamma": 82.85}, "sites": [["Gd", "2i", 0.1161, 0.283, 0.3842], ["Gd", "2i", 0.3503, 0.7382, 0.8437], ["W", "2i", 0.2262, 0.2657, 0.945], ["W", "2i", 0.3421, 0.7939, 0.3635], ["O", "2i", 0.0017, 0.7591, 0.9049], ["O", "2i", 0.1399, 0.6444, 0.3722], ["O", "2i", 0.1706, 0.4888, 0.7476], ["O", "2i", 0.184, 0.9085, 0.5404], ["O", "2i", 0.2339, 0.0611, 0.8499], ["O", "2i", 0.3157, 0.4285, 0.0892], ["O", "2i", 0.3519, 0.0662, 0.2165], ["O", "2i", 0.4633, 0.3007, 0.4689], ["O", "2i", 0.4694, 0.738, 0.1432]], "relaxed_in": "r²SCAN", "starting_structure": "a calculated one from the Materials Project"}, "values": {"mean_charges_e": {"Gd": 2.26, "W": 3.07, "O": -1.19}, "charges_of_unlike_sites_e": {"O1": -1.14, "O2": -1.15, "O3": -1.14, "O4": -1.26, "O5": -1.12, "O6": -1.26, "O7": -1.23, "O8": -1.15, "O9": -1.21}, "mean_basin_volumes_Å3": {"Gd": 14.1, "W": 9.4, "O": 13.0}}, "ground_state": {"method": "r²SCAN", "program": "our DFT code", "energy_above_hull_meV_per_atom": 22, "magnetic_order": "antiferromagnetic", "kind_of_order_is_decided_in_this_method": false}, "notes_on_the_results": {"notes": ["The remaining notes are on the crystal's structure and ground state.", "The crystal lies 22 meV per atom above another structure of this formula, one from the Materials Project in space group P2_1/c.", "The magnetic order is undecided, since the lowest states are too close to rank with confidence."]}, "run_times": {"this_property": ["Our DFT code, r²SCAN single point with Bader charges (26 atoms, 120 k-points, spin-polarised): 2.7 min on 16 vCPUs (AMD EPYC)."]}}